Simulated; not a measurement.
{"formula": "ZnSc6S4", "space_group": "Cmcm", "property": "plasma frequency and Fermi velocity", "method": {"name": "r²SCAN", "program": "The DFT code and BoltzTraP2 26.3.1", "known_error": "In our tests on 28 metals, its plasma frequencies missed the measured ones by 13% in the median and were mostly too high, most of all in the magnets Fe and FeSn, at 1.7 and 2.6 times the measured."}, "notes": ["BoltzTraP2 interpolated the bands from 258 irreducible k-points. The sums over the Fermi surface are at 300 K, without spin–orbit coupling. The plasma frequency is Drude's, unscreened. All electrons are taken to have one mean free path λ, which isn't calculated. Correlations that make electrons heavier are left out."], "structure": {"cell": {"a": 3.66, "b": 12.106, "c": 18.699}, "sites": [["Zn", "4c", 0, 0.1651, 0.25], ["Sc", "4a", 0, 0, 0], ["Sc", "4c", 0, 0.8392, 0.25], ["Sc", "8f", 0, 0.2735, 0.0872], ["Sc", "8f", 0, 0.4543, 0.6634], ["S", "8f", 0, 0.0892, 0.6234], ["S", "8f", 0, 0.3612, 0.5407]], "relaxed_in": "r²SCAN", "starting_structure": "a calculated one from the Alexandria database"}, "values": {"plasma_frequency_eV": 2.44, "rms_fermi_velocity_1e5_m_per_s": 2.72, "resistivity_times_mean_free_path_1e-16_ohm_m2": 24.0, "lowest_plasma_frequency_eV": 2.13, "highest_plasma_frequency_eV": 2.69, "resistivity_times_mean_free_path_along_best_axis_1e-16_ohm_m2": 19.4, "resistivity_times_mean_free_path_along_worst_axis_1e-16_ohm_m2": 30.0}, "ground_state": {"method": "r²SCAN", "program": "dft", "energy_above_hull_meV_per_atom": 0, "magnetic_order": "none"}, "notes_on_the_results": {"notes": ["The plasma frequency is 2.69 eV along a, 2.47 along b and 2.13 along c, with a root mean square of 2.44. On their own k-mesh, these sums have 0.58 states per eV and atom at the Fermi level.", "The resistivity times λ is 19.4 × 10⁻¹⁶ Ω m² along a, 24.8 along b and 30.0 along c, with a harmonic mean of 24.0."]}, "run_times": {"this_property": ["r²SCAN single point with band energies, 5 runs (22 atoms, 216 k-points): from 24 s (bands at 54 k-points) to 60 s (bands at 320 k-points) on 16 vCPUs (AMD EPYC), summing to 3.4 min.", "BoltzTraP2, band interpolation and Boltzmann transport, 3 runs (22 atoms, 11 bands): from 3 s (54 irreducible k-points) to 3 s (258 irreducible k-points) on 4 vCPUs (AMD EPYC), summing to 9 s.", "Together these used 56 vCPU-minutes."]}}